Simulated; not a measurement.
{"formula": "RbGdW2O8", "space_group": "C2/c", "property": "Bader charges", "method": {"name": "r²SCAN, with Bader's analysis of the density", "program": "our DFT code", "known_error": "In our tests on over 100 crystals, our DFT code's and VASP's mean charges of an element differed by 0.01 e in the median, and by about 0.3 e at most, in perchlorates, where our DFT code's match a calculation with all the electrons."}, "notes": ["Sites are numbered by element in the order of the structure's list, and are given only where an element's atoms differ by 0.05 e or more.", "A Bader charge is not an oxidation state: in a salt it's usually smaller, and in an alloy it also counts how the atoms share the space.", "Our own script averages the atoms' charges, and gives any maximum of the density on a bond between two like atoms of a non-metal or metalloid to those atoms.", "The values leave out spin–orbit coupling.", "The remaining notes are on the crystal's structure and ground state.", "In a wide-gap oxide of Ti, V, Nb, Ta, Mo or W, the gap in r²SCAN is typically 0 to 15% below the measured edge of absorption, by our tests.", "r²SCAN can choose the wrong magnetic order, or give one to a crystal that really has none."], "caution": "The crystal's structure or ground state is in some doubt; see the notes after the results.", "values": {"mean_charges_e": {"Rb": 0.88, "Gd": 2.27, "W": 3.08, "O": -1.16}, "charges_of_unlike_sites_e": {"O1": -1.25, "O2": -1.12, "O3": -1.11, "O4": -1.18}, "mean_basin_volumes_Å3": {"Rb": 22.8, "Gd": 14.2, "W": 9.2, "O": 13.5}}, "structure": {"cell": {"a": 10.729, "b": 10.537, "c": 7.604, "beta": 130.53}, "sites": [["Rb", "4e", 0, 0.1977, 0.25], ["Gd", "4e", 0, 0.7726, 0.25], ["W", "8f", 0.1942, 0.499, 0.732], ["O", "8f", 0.0237, 0.3931, 0.9719], ["O", "8f", 0.1301, 0.0785, 0.6939], ["O", "8f", 0.1881, 0.4291, 0.4379], ["O", "8f", 0.2273, 0.1569, 0.1317]], "relaxed_in": "r²SCAN", "starting_structure": "a measured one from the Crystallography Open Database"}, "ground_state": {"method": "r²SCAN", "program": "our DFT code", "energy_above_hull_meV_per_atom": 0, "magnetic_order": "antiferromagnetic", "kind_of_order_is_decided_in_this_method": false}, "notes_on_the_results": {"notes": ["The remaining notes are on the crystal's structure and ground state.", "Learned potentials relaxed some other structures of this formula and put them higher, and DFT didn't calculate them, so one may still be lower.", "The magnetic order is undecided, since the lowest states are too close to rank with confidence."]}, "run_times": {"this_property": ["Our DFT code, r²SCAN single point with Bader charges (24 atoms, 5×5×5 k-mesh, spin-polarised): 85 s on 16 vCPUs (AMD EPYC)."]}}